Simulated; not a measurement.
{"title": "A matched pair for the selective deposition of HfO₂: HfCl₄, with BuSH as the inhibitor, on Cu(111) and on SiO₂", "precursor": "HfCl₄ [hafnium tetrachloride]", "inhibitor": "BuSH [butanethiol]", "co-reactant": "H₂O [water]", "series": ["Selective deposition: HfCl₄ [hafnium tetrachloride], after BuSH [butanethiol], on two surfaces. The first is each member in turn, and the second is amorphous SiO₂ with 4.1 OH per nm²", "Selective deposition: each precursor, after BuSH [butanethiol], on two surfaces. The first is bare Cu(111), and the second is amorphous SiO₂ with 4.1 OH per nm²", "Selective deposition: HfCl₄ [hafnium tetrachloride], after each inhibitor, on two surfaces. The first is bare Cu(111), and the second is amorphous SiO₂ with 4.1 OH per nm²", "Selective deposition: HfCl₄ [hafnium tetrachloride], after BuSH [butanethiol], on two surfaces. The first is bare Cu(111), and the second is each member in turn"], "method": "Plane-wave PAW DFT, on periodic slabs. Learned potentials quenched any glass and proposed the poses and paths, and r²SCAN+rVV10 refined the lowest, so it gives the structures, bond lengths and charges. The other functionals' energies are single points on those structures, with hybrids only where the slab has a gap. A lower pose or path may exist, and only a few sorts of first reaction were searched. On a layer those were up to three sorts at what is left of the surface, and one attack on the inhibitor.", "known_errors": "Such calculations failed our test of whether they predict a measured selectivity. A kinetic rule, which we fixed beforehand, turned their energies into a call of growth on one surface, on the other, or with no selectivity. It was right for 22 of 50 published cases (44%), where always saying “no selectivity” is right for 25. Of the 25 selective cases it got 6 and had 3 backwards, and it called 9 of the other 25 selective. Where all the functionals agreed it was right for 19 of 38. On 24 further cases it got 11, as does that same guess. This tests the slabs, the energies and that rule together, and says nothing of any one energy's accuracy. The simpler comparisons of rates that are given here weren't tested themselves, and neither they nor the methods' agreement should be read as a forecast of whether or where a film grows. Each surface is one small, ideal patch, which is taken to stay as it is. A rate is that of the most reactive site that was found, however scarce, so a face with few such sites can seem as reactive as one with many. Steps, grain boundaries, dirt, later reactions, the precursor's decomposition in the gas and the growth of nuclei are left out, so a ratio of first steps' rates isn't a film's selectivity. This method's transition states missed our check against measurements: r²SCAN+rVV10 put 18 of 19, mostly of small molecules on silicon and metals, lower against the gas than experiments do, and was off by 0.38 eV on average (76% of their mean size, or 3.7 decades in a rate at 250 °C), and rev-vdW-DF2 by 0.30 eV (59%). A second check judged r²SCAN+rVV10's mean errors by pass marks that we fixed beforehand. Its measurements are mostly of small molecules, and its desorptions mostly of weakly bound ones, near 200 K. The 55 free-energy barriers to desorption from metals were 22% off, mostly too high, which passes, but is no better than guessing one value for all (rev-vdW-DF2 was 30% off, mostly too low, and misses). Without Au and Ag r²SCAN+rVV10's error is 32%, which would miss. The 31 on bare oxides and graphite were 18% off, which passes (rev-vdW-DF2 was 29% off, and misses). The 20 prefactors of desorption were 1.5 decades off, mostly too high, which only just passes, but is no better than guessing one value for all. The 16 free-energy barriers to a first reaction on metals were 26% off, mostly too low, which misses (rev-vdW-DF2 was 26% off, mostly too low, and misses). The 14 free-energy barriers to a layer's decomposition on metals were 51% off, mostly too high, which misses, and is no better than guessing one value for all (rev-vdW-DF2 was 50% off, and misses). The worst was four times too high, in a perfect layer that left its fragments no free site, and 3 more layers gave no value. The 10 chances that a precursor reacts at a collision were 4.2 decades off, too high in 8, which misses, and is no better than guessing one value for all (rev-vdW-DF2 was 4.0 decades off, too high in 8, and misses). About half of those references are our estimates from the dose that saturates a face, whereas the calculation is for its best site. The 12 chances that H₂ or CH₄ reacts at a collision with a metal were 1.6 decades off, too high in 12, which passes (rev-vdW-DF2 was 1.0 decades off, too high in 10, and passes). The 43 full layers' densities were 27% off, which misses. On metals the outcome was right for 42 of 43 molecules that react on heating, and 18 of 27 that leave whole, which misses. Another 5 of its slowest cases hadn't ended. No rate was checked for a precursor of Mo, Ru or Hf, on a native oxide, or for any precursor on a layer. The SiO₂ slab isn't in its lowest form. The values here count from the slab as it was prepared, unless they say otherwise.", "definitions": "Energies are electronic ones, in eV, with no zero-point term. A binding energy, a top and a reaction energy count from the surface and the molecule apart, and are negative where they lie lower. A reaction's top is its highest saddle, or what stands in for one, and its products may lie higher still. Its barrier is that top above the whole molecule's bound state, as it's given. No barrier was searched between that state and the gas or a path's start, so the desorption barrier is taken as the binding's size. A reaction's values are those of the site where its path was followed, and its product may lie lower at another. A table of the fastest reaction's rates takes each method's own fastest at each temperature. But on a layer each reaction's way in from the gas was followed too, and gives the top where it's the harder step. A layer's loss counts from the intact layer, with any co-reactant apart. It's that of one of the better-held molecules, so a weaker one may go sooner, and the last ones later. A method that has no value for it is given r²SCAN+rVV10's in the fates. Those and the uptakes are a freshly dosed layer's, before any co-reactant. A star marks what is bound to the surface, and ·H a molecule or ligand that has taken up a hydrogen.", "rates": {"about": "Rates are by transition-state theory, from each named method's energies on r²SCAN+rVV10's structures, with a value for each temperature. The spread is the range of the methods' logarithms. rev-vdW-DF2 and optB88-vdW are close kin, so their agreement shows little. Gases are ideal, with their translation, rigid rotation, symmetry number and spin. Calculated vibrations are r²SCAN+rVV10's harmonic ones, of the whole molecule and of the surface's light atoms that it engages. A small imaginary one counts as real, and any under 50 cm⁻¹ is raised to that. Vibrations from the clean face are r²SCAN+rVV10's harmonic ones for the same sort of state without the inhibitor, so they leave out any entropy that crowding takes. Estimated vibrations come from a rule of ours, which turns a gas's rigid motions into soft vibrations and is fitted to calculated ones, so their prefactors are only typical ones. On 919 calculated states, most of them outside that fit, it misses the free energy's thermal part by 12% on average (about 13-fold in a rate at 280 °C), and by far more with bulky ligands, so it's shifted to match a like calculated state where there is one. Every site is taken to cover 0.2 nm², to match the calculated one, to ignore its neighbours and to trap each molecule that strikes it while it's empty. Desorption follows from that by detailed balance. “At once” marks a constant over kT/h, about 10¹³ s⁻¹, where this theory fails and no spread is given. A reaction's rate is how fast an unreacted site is converted for good, if that were its only reaction. A product can fall back until its by-product leaves, or until a further step uses it up, which is assumed to take a second. Only the time that a site spends unreacted is counted, so a rate can exceed that step's. A layer's group that leaves as a molecule counts as lost only once it's in the gas. An H atom that splits off an arriving molecule on a metal is assumed not to return. The rate includes the wait for a molecule, so it can't exceed the collisions, and methods that all reach that limit may still differ on the barrier. Tunnelling, other conformers and a weakly bound molecule's free gliding are left out, so the spread isn't the whole error. These are single steps on an ideal face, and not rates of growth.", "celsius": [150, 250, 350], "pressures_Pa": {"precursor": 10, "inhibitor": 100, "co-reactant": 100}}, "surfaces": {"Cu(111)": {"is": "bare Cu(111)", "work_function_eV": {"r²SCAN+rVV10": 4.93}}, "SiO₂": {"is": "amorphous SiO₂ with 4.1 OH per nm²", "note": "This is one patch of 1.5 nm² of one glass, whose sites differ from each other and from other patches'. It has strained small rings, and hollows about 5 Å deep.", "slab's_band_edges_from_the_vacuum_eV": {"r²SCAN+rVV10": {"highest_filled": -8.15, "lowest_empty": -1.93}, "HSE06-D3(BJ)": {"highest_filled": -9.09, "lowest_empty": -1.75}}}}, "precursor_on_the_clean_surfaces": {"Cu(111)": {"cell": "0.88 nm², 64 atoms before the gas, 4×4 k-points and 510 eV", "whole_molecule": {"held_by": "4 bonds between its Hf and the face's Cu and 3 bonds between its Cl and the face's Cu", "shortest_distances_Å": {"its Hf to the face's Cu": 2.51, "its Cl to the face's Cu": 2.43}, "its_most_stretched_bond": "Hf–Cl, by 8%", "bader_charge_of_the_bound_molecule_e": -0.3, "binding_energy_eV": {"r²SCAN+rVV10": -1.24, "rev-vdW-DF2": -0.72, "optB88-vdW": -0.78, "spread": "0.52 eV (42%)"}, "vibrations": "calculated", "desorption": {"log10_prefactor_per_second_at_250_C": 16.5, "log10_rate_constant_per_second": {"r²SCAN+rVV10": [3.0, 5.6, 7.4], "rev-vdW-DF2": [9.2, 10.6, 11.6], "optB88-vdW": [8.5, 10.1, 11.1], "spread": [6.2, 5.0, 4.2]}}}, "fastest_reaction_by_r²SCAN+rVV10_at_250_C": {"equation": "HfCl₄ → HfCl₃* + Cl*", "doubts": ["Some of these results are doubtful; see the notes after them."], "sort": "scission of its Hf–Cl bond", "lengths_at_its_top_Å": {"Hf–Cl, parting": 2.95}, "bader_charge_of_the_gas's_atoms_at_its_end_e": -0.21, "reaction_energy_eV": {"r²SCAN+rVV10": -1.19, "rev-vdW-DF2": -0.71, "optB88-vdW": -0.77, "spread": "0.48 eV (40%)"}, "vibrations": "calculated", "log10_prefactor_per_second_at_250_C": 12.8, "notes_on_the_results": {"doubts": ["By r²SCAN+rVV10 at 250 °C its product mostly falls back, so its rate rests on the assumed further step, and would be higher if that is quicker, as when its parts move apart on the metal or one of them desorbs."]}}}, "SiO₂": {"cell": "1.45 nm², 101 atoms before the gas, 1×1 k-points and 540 eV", "whole_molecule": {"held_by": "2 bonds between its Hf and the face's O and 2 hydrogen bonds between its Cl and the face's H", "shortest_distances_Å": {"its Hf to the face's O": 2.32, "its Cl to the face's H": 2.36}, "its_most_stretched_bond": "Hf–Cl, by 6%", "bader_charge_of_the_bound_molecule_e": -0.04, "binding_energy_eV": {"r²SCAN+rVV10": -1.32, "rev-vdW-DF2": -1.03, "optB88-vdW": -1.28, "HSE06-D3(BJ)": -1.36, "ωB97M-V": -1.44, "spread": "0.41 eV (31%)"}, "vibrations": "calculated", "desorption": {"log10_prefactor_per_second_at_250_C": 17.4, "log10_rate_constant_per_second": {"r²SCAN+rVV10": [3.0, 5.7, 7.6], "rev-vdW-DF2": [6.4, 8.5, 9.9], "optB88-vdW": [3.5, 6.2, 8.0], "HSE06-D3(BJ)": [2.5, 5.4, 7.3], "ωB97M-V": [1.6, 4.6, 6.7], "spread": [4.8, 3.9, 3.2]}}}, "fastest_reaction_by_r²SCAN+rVV10_at_250_C": {"equation": "O–H* + HfCl₄ → O–HfCl₃* + HCl", "sort": "exchange of its Cl with the face's O–H", "lengths_at_its_top_Å": {"O–H, parting": 1.39, "H–Cl, forming": 1.43, "Hf–O, forming": 2.1}, "reaction_energy_with_the_by_product_in_the_gas_eV": {"r²SCAN+rVV10": -0.56, "rev-vdW-DF2": -0.43, "optB88-vdW": -0.59, "HSE06-D3(BJ)": -0.66, "ωB97M-V": -0.67, "spread": "0.24 eV (43%)"}, "desorption_barrier_of_the_by_product_eV": {"r²SCAN+rVV10": 0.5, "rev-vdW-DF2": 0.4, "optB88-vdW": 0.49, "HSE06-D3(BJ)": 0.43, "ωB97M-V": 0.49, "spread": "0.10 eV (20%)"}, "vibrations": "calculated", "log10_prefactor_per_second_at_250_C": 12.5}}}, "inhibitor_on_the_clean_surfaces": {"Cu(111)": {"cell": "0.88 nm², 64 atoms before the gas, 4×4 k-points and 510 eV", "whole_molecule": {"held_by": "1 bond between its S and the face's Cu", "shortest_distances_Å": {"its S to the face's Cu": 2.34}, "bader_charge_of_the_bound_molecule_e": 0.05, "binding_energy_eV": {"r²SCAN+rVV10": -1.14, "rev-vdW-DF2": -0.9, "optB88-vdW": -1.0, "spread": "0.24 eV (21%)"}, "vibrations": "calculated", "desorption": {"log10_prefactor_per_second_at_250_C": 17.3, "log10_rate_constant_per_second": {"r²SCAN+rVV10": [4.6, 7.0, 8.7], "rev-vdW-DF2": [7.4, 9.3, 10.6], "optB88-vdW": [6.3, 8.4, 9.9], "spread": [2.8, 2.3, 1.9]}}}, "fastest_reaction_by_r²SCAN+rVV10_at_250_C": {"equation": "BuSH → SBu* + H*, by S–H scission", "doubts": ["Some of these results are doubtful; see the notes after them."], "sort": "scission of its S–H bond", "lengths_at_its_top_Å": {"S–H, parting": 1.67}, "bader_charge_of_the_gas's_atoms_at_its_end_e": -0.68, "vibrations": "calculated", "log10_prefactor_per_second_at_250_C": 13.1, "notes_on_the_results": {"doubts": ["Its reaction energy is that of a lower form of the product, to which no way was calculated."]}}, "other_reactions": [{"equation": "BuSH → SH* + C₄H₉*", "doubts": ["Some of these results are doubtful; see the notes after them."], "notes_on_the_results": {"doubts": ["At 250 °C its product mostly falls back.", "Its reaction energy is that of a lower form of the product, to which no way was calculated."]}}]}, "SiO₂": {"cell": "1.45 nm², 101 atoms before the gas, 1×1 k-points and 540 eV", "whole_molecule": {"held_by": "2 hydrogen bonds between its S and the face's H", "shortest_distances_Å": {"its S to the face's H": 2.17}, "bader_charge_of_the_bound_molecule_e": 0.09, "binding_energy_eV": {"r²SCAN+rVV10": -0.94, "rev-vdW-DF2": -0.9, "optB88-vdW": -1.14, "HSE06-D3(BJ)": -1.03, "ωB97M-V": -0.94, "spread": "0.24 eV (26%)"}, "vibrations": "calculated", "desorption": {"log10_prefactor_per_second_at_250_C": 17.4, "log10_rate_constant_per_second": {"r²SCAN+rVV10": [7.6, 9.5, 10.8], "rev-vdW-DF2": [8.1, 9.9, 11.1], "optB88-vdW": [5.2, 7.5, 9.1], "HSE06-D3(BJ)": [6.5, 8.6, 10.0], "ωB97M-V": [7.6, 9.5, 10.8], "spread": [2.9, 2.4, 2.0]}}}, "fastest_reaction_by_r²SCAN+rVV10_at_250_C": {"equation": "OH* + BuSH → SBu* + H₂O", "sort": "condensation of its S–H with the face's O–H group", "lengths_at_its_top_Å": {"S–H, parting": 1.68, "Si–O, parting": 1.74, "H–O, forming": 1.16, "Si–S, forming": 2.47}, "desorption_barrier_of_the_by_product_eV": {"r²SCAN+rVV10": 0.2, "rev-vdW-DF2": 0.06, "optB88-vdW": 0.13, "HSE06-D3(BJ)": 0.06, "ωB97M-V": 0.17, "spread": "0.14 eV (70%)"}, "vibrations": "calculated", "log10_prefactor_per_second_at_250_C": 11.9}, "other_reactions": [{"equation": "BuSH → SBu* + H*, by S–H scission, opening one of the face's Si–O bonds", "notes_on_the_results": {"doubts": ["At 250 °C its product mostly falls back.", "A path with a saddle 0.12 eV lower was passed over, for its poorer product or its other stages."]}}]}}, "inhibitor_layers": {"Cu(111)": {"form": "a layer of C₄H₉S from BuSH, held by S–Cu bonds (BuSH → C₄H₉S* + ½ H₂)", "molecules_in_the_cell": 9, "molecules_per_nm2": 6.1, "height_Å": 7.9, "bonds_to_the_face": {"S–Cu": {"for_each_molecule": 3.0, "mean_Å": 2.31}}, "share_of_the_face_hidden_from_above": 0.97, "widest_opening_from_above_Å": 0.4, "widest_opening_with_one_missing_Å": 2.2, "energy_of_adding_the_first_eV": {"r²SCAN+rVV10": -1.59, "rev-vdW-DF2": -1.2, "optB88-vdW": -1.23, "spread": "0.39 eV (25%)"}, "loss_by_heat": {"equation": "C₄H₉S* → C₄H₉* + S*", "doubts": ["Some of these results are doubtful; see the notes after them."], "reaction_energy_eV": {"r²SCAN+rVV10": 1.39, "rev-vdW-DF2": 1.29, "optB88-vdW": 1.25, "spread": "0.14 eV (10%)"}, "vibrations": "calculated and estimated", "log10_rate_of_crossing_its_top_per_molecule_per_second": {"r²SCAN+rVV10": [-5.1, -1.6, 0.7], "rev-vdW-DF2": [-3.7, -0.5, 1.7], "optB88-vdW": [-3.4, -0.3, 1.9], "spread": [1.7, 1.3, 1.2]}, "notes_on_the_results": {"doubts": ["By r²SCAN+rVV10 at 250 °C its product mostly falls back, so its rate of crossing is an upper limit on its decomposing by this path.", "In C₄H₉S* → C₄H₉* + S* nothing was followed to the gas. Its products lie where the path ended, which may be far above their lowest places. So the molecule may decompose nearly as fast as it crosses that top."]}}, "loss_by_H₂O": {"equation": "C₄H₉S* + H₂O → BuSH + OH*", "doubts": ["Some of these results are doubtful; see the notes after them."], "reaction_energy_with_the_by_product_in_the_gas_eV": {"r²SCAN+rVV10": 1.75, "rev-vdW-DF2": 1.65, "optB88-vdW": 1.76, "spread": "0.11 eV (6%)"}, "the_same_with_the_product_settled_to_a_lower_form_which_the_rates_do_not_use_eV": {"r²SCAN+rVV10": 1.51, "rev-vdW-DF2": 1.42, "optB88-vdW": 1.52, "spread": "0.10 eV (7%)"}, "vibrations": "calculated", "notes_on_the_results": {"doubts": ["A stretch of its way has no located saddle, and a higher one may lie there.", "This is of H₂O's binding. No bound state of the whole molecule was found."]}}}, "SiO₂": {"form": "a layer of C₄H₉S from BuSH, held by S–Si bonds, in place of some of the face's OH (BuSH + OH* → C₄H₉S* + H₂O)", "molecules_in_the_cell": 5, "molecules_per_nm2": 3.4, "height_Å": 3.5, "bonds_to_the_face": {"S–Si": {"for_each_molecule": 1.0, "mean_Å": 2.11}}, "share_of_the_face_hidden_from_above": 0.94, "widest_opening_from_above_Å": 1.6, "widest_opening_with_one_missing_Å": 2.4, "face's_protons_left_in_the_cell": {"O–H": 1}, "energy_of_adding_the_first_eV": {"r²SCAN+rVV10": 0.24, "rev-vdW-DF2": 0.19, "optB88-vdW": 0.06, "HSE06-D3(BJ)": 0.06, "ωB97M-V": 0.2, "spread": "0.18 eV (75%)"}, "notes_on_the_results": {"doubts": ["By r²SCAN+rVV10 this form wouldn't be taken up in 100 s at 100 Pa and then stay for a second, between 100 and 300 °C, so the layer may not form.", "At 200 °C, with the inhibitor at 100 Pa and what it gives off at 0.1 Pa, this layer's free energy is about 1.7 eV a cell above that of the clean face, by r²SCAN+rVV10 and a lone molecule's thermal terms. So it would fill only with more of the inhibitor, or less of that gas."]}}}, "precursor_on_a_full_layer": {"Cu(111)": {"note": "These take the layer as given, though r²SCAN+rVV10 doesn't show it to stay at 350 °C.", "cell": "1.48 nm², with 234 atoms in the slab and its layer, 2×2 k-points and a cutoff of 510 eV", "whole_molecule": {"held_by": "no bond or hydrogen bond, going by distances", "shortest_distances_Å": {"its Hf to an inhibitor's H": 2.91}, "height_of_its_Hf_above_the_undisturbed_layer's_highest_heavy_atom_Å": 3.7, "bader_charge_of_the_bound_molecule_e": -0.02, "binding_energy_eV": {"r²SCAN+rVV10": -0.3, "rev-vdW-DF2": -0.29, "optB88-vdW": -0.44, "spread": "0.15 eV (50%)"}, "vibrations": "estimated", "desorption": {"log10_rate_constant_per_second": {"r²SCAN+rVV10": ["at once", "at once", "at once"], "rev-vdW-DF2": ["at once", "at once", "at once"], "optB88-vdW": [12.5, "at once", "at once"]}}}, "fastest_reaction_by_r²SCAN+rVV10_at_250_C": {"equation": "HfCl₄ → HfCl₃* + Cl*", "doubts": ["Its way in between the inhibitors wasn't followed all the way from the gas, and may have a higher point.", "Some of these results are doubtful; see the notes after them."], "sort": "scission of its Hf–Cl bond", "lengths_at_its_top_Å": {"Hf–Cl, parting": 3.44}, "vibrations": "from the clean face and estimated", "log10_prefactor_per_second_at_250_C": 12.7, "notes_on_the_results": {"doubts": ["Its product is a neutral HfC₄H₉SCl₃ with no bond to the face or the layer, which could desorb. That wasn't calculated, so its rate isn't that of anything's staying, and leaves out any escape before that product falls back.", "The search moved inhibitors by up to 2.3 Å across the face, and the energies include that. No barrier to those moves was calculated, so the layer may block more than this shows.", "Other bonds changed too, or an inhibitor was pushed up, and the energies include that."]}}}, "SiO₂": "It wasn't calculated, since this layer isn't shown to stay at any of these temperatures, by any of the methods."}, "precursor_on_a_layer_with_one_molecule_missing": {"Cu(111)": {"note": "These take the layer as given, though r²SCAN+rVV10 doesn't show it to stay at 350 °C.", "cell": "1.48 nm², with 220 atoms in the slab and its layer, 2×2 k-points and a cutoff of 510 eV", "not_searched": ["The products of scission of its Hf–Cl bond didn't keep their bonds as DFT relaxed them."], "whole_molecule": {"held_by": "no bond or hydrogen bond, going by distances", "shortest_distances_Å": {"its Hf to an inhibitor's H": 3.04}, "height_of_its_Hf_above_the_undisturbed_layer's_highest_heavy_atom_Å": 1.5, "bader_charge_of_the_bound_molecule_e": 0.01, "binding_energy_eV": {"r²SCAN+rVV10": -0.52, "rev-vdW-DF2": -0.45, "optB88-vdW": -0.69, "spread": "0.24 eV (46%)"}, "vibrations": "estimated", "desorption": {"log10_prefactor_per_second_at_250_C": 16.5, "log10_rate_constant_per_second": {"r²SCAN+rVV10": [11.6, 12.6, "at once"], "rev-vdW-DF2": [12.4, "at once", "at once"], "optB88-vdW": [9.6, 10.9, 11.8], "spread": [2.8, null, null]}}}}, "SiO₂": "It wasn't calculated, since this layer isn't shown to stay at any of these temperatures, by any of the methods."}, "comparison": {"about": "These are calculated steps on ideal slabs, and no forecast of whether or where a film grows, even where the methods agree. A rule that we built on such steps called 22 of 50 published cases of selective deposition rightly (44%), where always saying “no selectivity” gets 25. What follows comes from the same states as the rates above. The precursor's uptake is how often an empty site gains it for at least a second. Where the bound molecule stays that long, every collision is assumed to count, less any that a calculated saddle before that state turns back. Otherwise it's the collisions times the chance of its likeliest reaction that leaves its central atom there. It has a range where a product can fall back or carry that atom off, or where the whole molecule, if it ignored its neighbours, would fill most sites but leaves within a second, as the further step that uses that state up takes a second or no time. Where r²SCAN+rVV10 has a by-product leave within that second, its calculated exit is the further step, and gives no range. By our own criterion the inhibitor stays where a lone molecule takes the layer's form within 100 s at 100 Pa, and then can't return to the gas within a second. A form that loses an H to a metal, or an acidic one to a bare metallic nitride's N or a metal's adsorbed O (whose hop to the metal is assumed), stays instead unless it's over 0.2 eV uphill in free energy, with that H adsorbed or gone as H₂ at 0.1 Pa, and always where we lack the H's energy. The layer is then taken to be complete, unless heat removes one of its molecules, or takes one over the top of a scission on a metal (other than a β hydrogen's), within a second, which may only thin it, and the precursor then has no rate. Nor has it where a form that wouldn't last crosses such a top, or loses one of two fragments other than H, sooner than it returns to the gas. Otherwise, where no form stays the surface is taken to be clean, though a few molecules may still break there, and where only another form does, whose layer wasn't calculated, the precursor has no rate. A layer is full by our own cut-off on what a further molecule gains, and a missing molecule's site is as it was before the inhibitor came. Further bonds, cross-links and reactions of a molecule's leftover ligands are left out, and only a few sorts of loss were searched. A form that has given off a by-product is assumed not to return, though on a hydroxylated oxide it might, by taking a neighbouring OH's proton.", "the_inhibitor's_fate": {"Cu(111)": {"r²SCAN+rVV10": ["stays", "stays", "may decompose"], "rev-vdW-DF2": ["stays", "stays", "may decompose"], "optB88-vdW": ["stays", "stays", "thins or decomposes"]}, "SiO₂": {"r²SCAN+rVV10": ["reacts too slowly to stay", "reacts too slowly to stay", "reacts too slowly to stay"], "rev-vdW-DF2": ["reacts too slowly to stay", "reacts too slowly to stay", "reacts too slowly to stay"], "optB88-vdW": ["reacts too slowly to stay", "reacts too slowly to stay", "reacts too slowly to stay"], "HSE06-D3(BJ)": ["reacts too slowly to stay", "reacts too slowly to stay", "reacts too slowly to stay"], "ωB97M-V": ["reacts too slowly to stay", "reacts too slowly to stay", "reacts too slowly to stay"]}}, "log10_of_the_precursor's_uptake_on_Cu(111)_over_that_on_SiO₂": {"without the inhibitor": {"r²SCAN+rVV10": ["-3.0 to 0.0", "-5.5 to 0.0", "-7.1 to 0.0"], "rev-vdW-DF2": ["-8.7 to 0.1", "-9.8 to 0.4", "-10.1 to 0.9"], "optB88-vdW": ["-8.1 to 0.0", "-9.6 to 0.0", "-10.5 to 0.0"], "spread": [5.7, 4.3, 3.4]}}, "at_250_C": {"the inhibitor": "By r²SCAN+rVV10, on Cu(111) the inhibitor stays, and on SiO₂ it reacts too slowly to stay. On Cu(111) heat breaks up a better-held molecule of the layer in very roughly 10^2 s (C₄H₉S* → C₄H₉* + S*, +1.4 eV), though its fragments lie so high, where its path ended, that they would nearly always rejoin. What that leaves can differ from the calculated gap.", "without the inhibitor": "By r²SCAN+rVV10, on Cu(111) the precursor is taken up by reacting (HfCl₄ → HfCl₃* + Cl*), at about 10^-1 s⁻¹, or at about 10^4 s⁻¹ if that product, which can fall back, is used up at once. On SiO₂ the precursor is taken up by reacting (O–H* + HfCl₄ → O–HfCl₃* + HCl), at about 10^4 s⁻¹. Its calculated uptake is left undecided between the two by all 3 methods."}}, "run_times": {"about": "Measured hours of all the calculations that this pair draws on, most of which other records share. A card is a GPU.", "programs": ["dft", "dft", "PET-MAD-S 1.6.0", "dft-python", "simple-dftd3 1.7"], "r²SCAN+rVV10": {"core_hours": 1031.06}, "rev-vdW-DF2": {"core_hours": 174.54}, "optB88-vdW": {"core_hours": 176.34}, "HSE06-D3(BJ)": {"core_hours": 0.25, "card_hours": 0.11}, "ωB97M-V": {"core_hours": 0.73, "card_hours": 0.2}, "searches, and other runs": {"core_hours": 846.6, "card_hours": 0.21}}}